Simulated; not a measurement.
{"formula": "CuSCN", "space_group": "Pbca", "property": "an insulator's quasiparticle gap, as photoemission measures it", "method": {"name": "G₀W₀, starting from the crystal as relaxed in r²SCAN", "program": "dft", "settings": {"start": "PBE"}, "as_run": ["G₀W₀ from PBE, by the DFT code, on the structure that r²SCAN relaxed in the DFT code, with the screening's full dependence on frequency and without spin–orbit coupling or phonons."], "by_quantity": ["band gap, least direct gap: G₀W₀ from PBE"], "in_general": "One step of many-body perturbation theory corrects a starting functional's band edges for screened exchange and correlation. Excitons, phonons and spin–orbit coupling, which usually lower absorption edges, are left out. Started from r²SCAN it averaged 0.1 eV above 24 simple solids' measured gaps, and started from HSE06 0.3, scattering by 0.2. Those tests extrapolated the basis, where this calculation takes the DFT code's correction for it, and their errors needn't hold where compact d or f levels form a band edge. The DFT code calculates the quasiparticle levels. Our own scripts extrapolate them in k-points, apply the DFT code's correction for the incomplete basis, interpolate the corrections onto the crystal's denser bands, and for heavy atoms may estimate spin–orbit coupling from its effect in r²SCAN.", "caveats": ["One step of GW depends on its start. From PBE it usually leaves gaps too narrow, most with shallow filled d levels, or where it more than doubles PBE's gap."]}, "notes": ["G₀W₀ from PBE, by the DFT code, on the structure that r²SCAN relaxed in the DFT code, with the screening's full dependence on frequency and without spin–orbit coupling or phonons."], "caution": "Some of these results are doubtful; see the notes after them.", "values": {"band_gap_by_G₀W₀_from_PBE_in_eV": 3.99, "least_direct_gap_by_G₀W₀_from_PBE_in_eV": 3.99, "excess_of_the_least_direct_gap_over_the_band_gap_by_G₀W₀_from_PBE_in_eV": 0}, "structure": {"cell": {"a": 6.581, "b": 10.969, "c": 7.146}, "sites": [["Cu", "8c", 0.1411, 0.1858, 0.1534], ["C", "8c", 0.1379, 0.5755, 0.7956], ["N", "8c", 0.1186, 0.0221, 0.2336], ["S", "8c", 0.1698, 0.7149, 0.8814]], "relaxed_in": "r²SCAN", "starting_structure": "a calculated one from the Materials Project"}, "notes_on_the_results": {"notes": ["Band gap by G₀W₀: 3.99 eV, direct, at Γ. In r²SCAN the conduction-band bottom lies elsewhere, at a point near k = (0, 0.5, 0.41). G₀W₀ puts the band there 0.20 eV above its own bottom. Here k is in the reciprocal axes of the conventional cell.", "In PBE, G₀W₀'s two edge states lie 2.42 eV apart. With bare exact exchange in place of PBE's exchange and correlation they would lie 12.6 eV apart, so screening takes back 8.6 eV. The quasiparticles' weights Z are 0.72 at the top and 0.79 at the bottom.", "Convergence: 16 k-points, with the screening and the empty bands cut off at 100 eV, give an unconverged 3.39 eV between the final edge states. Extrapolating the mesh, from 8 and 16 points, changes that by 0.00 eV. The DFT code's own correction for the incomplete basis, taken from two further runs on that finer mesh, one without it and one with it and with the program's own choice of bands and screening cutoff, changes those states' separation by +0.60 eV. The numerical error is about ±0.25 eV, mostly from the basis. That error's share from the basis isn't measured for this crystal, but is taken as 40% of the correction, and at least 0.25 eV.", "The compact d levels of Cu converge very slowly with the basis in GW, so where they form a band edge, the gap rests on the DFT code's correction for that basis, and may be off by a few tenths of an eV. Spin–orbit coupling changes r²SCAN's gap by under 0.02 eV."], "on_the_method": {"caveats": ["The compact d levels of Cu converge very slowly with the basis in GW, so where they form a band edge, the gap rests on the DFT code's correction for that basis, and may be off by a few tenths of an eV.", "The numerical error is about ±0.25 eV, mostly from the basis. That error's share from the basis isn't measured for this crystal, but is taken as 40% of the correction, and at least 0.25 eV."], "uncertainty_of_the_calculation": {"band gap": "0.25 eV"}}}, "run_times": {"this_calculation": ["G₀W₀@PBE quasiparticle energies with their ground state (32 atoms, 8 k-points, 1,307 bands, 100 eV screening cutoff): 5.4 min on 16 vCPUs (AMD EPYC).", "G₀W₀@PBE quasiparticle energies with their ground state (32 atoms, 16 k-points, 1,307 bands, 100 eV screening cutoff): 21 min on 60 vCPUs (AMD EPYC).", "G₀W₀@PBE quasiparticle energies without the basis correction, with their ground state (32 atoms, 16 k-points, 1,307 bands, 100 eV screening cutoff): 79 s on 16 vCPUs (Intel Xeon).", "G₀W₀@PBE quasiparticle energies with the basis correction, with their ground state (32 atoms, 16 k-points, 811 bands, 100 eV screening cutoff): 73 s on 16 vCPUs (Intel Xeon).", "r²SCAN single point with band energies, 2 runs (32 atoms, 24 k-points): 16 s (bands at 2 k-points) and 26 s (bands at 1 k-point) on 4 vCPUs (AMD EPYC).", "r²SCAN+SOC single point with band energies (32 atoms, 24 k-points, with a search for the band edges over many further k-points): 46 s on 16 vCPUs (AMD EPYC).", "Together these used 23 vCPU-hours."]}}